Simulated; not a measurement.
{"formula": "Sr4ZnSn8", "space_group": "Pmm2", "property": "electric field gradients and quadrupole couplings", "method": {"name": "r²SCAN", "program": "dft", "known_error": "In our tests on 74 crystals, 83 quadrupole couplings of various elements lay typically 10% from the measured ones, and within 25% four times in five, though small ones can be far off."}, "notes": ["The gradients are for atoms at rest. Vzz is the tensor's principal value of largest size. A coupling is the size of eQVzz/h, for the isotope's tabulated quadrupole moment Q (Stone, IAEA, INDC(NDS)-0833, 2021). A site's number counts its element's sites in the structure's order.", "Spin–orbit coupling is left out, which can move the gradients at and beside Sn. In our tests it moved some heavy elements' by next to nothing, and Bi's in Bi₂Se₃ by over half."], "caution": "Some of these results are doubtful; see the notes after them.", "values": {"sites": {"Sr1": {"Vzz_1e21_V_per_m2": -1.76, "asymmetry": 0.02, "isotope": "87Sr", "quadrupole_coupling_size_MHz": 13.0, "highest_NQR_line_MHz": 2.16}, "Sr2": {"Vzz_1e21_V_per_m2": 1.12, "asymmetry": 0.44, "isotope": "87Sr", "quadrupole_coupling_size_MHz": 8.27, "highest_NQR_line_MHz": 1.36}, "Sr3": {"Vzz_1e21_V_per_m2": 0.75, "asymmetry": 0.07, "isotope": "87Sr", "quadrupole_coupling_size_MHz": 5.5, "highest_NQR_line_MHz": 0.916}, "Sr4": {"Vzz_1e21_V_per_m2": -1.82, "asymmetry": 0.36, "isotope": "87Sr", "quadrupole_coupling_size_MHz": 13.4, "highest_NQR_line_MHz": 2.22}, "Zn": {"Vzz_1e21_V_per_m2": -0.61, "asymmetry": 0.1, "Vzz_axis": "along c (towards a neighbouring Sn)", "isotope": "67Zn", "quadrupole_coupling_size_MHz": 1.8, "highest_NQR_line_MHz": 0.539}, "Sn1": {"Vzz_1e21_V_per_m2": -14.7, "asymmetry": 0.16}, "Sn2": {"Vzz_1e21_V_per_m2": -5.58, "asymmetry": 0.17}, "Sn3": {"Vzz_1e21_V_per_m2": 1.0, "asymmetry": 0.94}, "Sn4": {"Vzz_1e21_V_per_m2": -19.0, "asymmetry": 0.35}, "Sn5": {"Vzz_1e21_V_per_m2": -8.75, "asymmetry": 0.43}, "Sn6": {"Vzz_1e21_V_per_m2": -18.1, "asymmetry": 0.39}, "Sn7": {"Vzz_1e21_V_per_m2": -1.37, "asymmetry": 0.92}, "Sn8": {"Vzz_1e21_V_per_m2": -14.5, "asymmetry": 0.14}}}, "structure": {"cell": {"a": 4.461, "b": 4.494, "c": 20.269}, "sites": [["Sr", "1a", 0, 0, 0], ["Sr", "1b", 0, 0.5, 0.4988], ["Sr", "1c", 0.5, 0, 0.2167], ["Sr", "1d", 0.5, 0.5, 0.7139], ["Zn", "1a", 0, 0, 0.7789], ["Sn", "1a", 0, 0, 0.3642], ["Sn", "1a", 0, 0, 0.6481], ["Sn", "1b", 0, 0.5, 0.151], ["Sn", "1b", 0, 0.5, 0.8628], ["Sn", "1c", 0.5, 0, 0.5631], ["Sn", "1c", 0.5, 0, 0.862], ["Sn", "1d", 0.5, 0.5, 0.0646], ["Sn", "1d", 0.5, 0.5, 0.3527]], "relaxed_in": "r²SCAN", "starting_structure": "a calculated one from the Alexandria database"}, "ground_state": {"method": "r²SCAN", "program": "dft", "energy_above_hull_meV_per_atom": 111, "magnetic_order": "none"}, "notes_on_the_results": {"notes": ["At Zn, a coarser mesh of k-points changes the gradient by 8%.", "At Sr1, Sr2, Sr3, Sr4, Sn1, Sn2, Sn3, Sn4, Sn5, Sn6, Sn7 and Sn8, a coarser mesh of k-points may change the gradient by up to a quarter, or by 0.04 × 10²¹ V/m² where it is small.", "Where the asymmetry is near 1, Vzz's sign and axis say little.", "The remaining notes are on the crystal's structure and ground state.", "The crystal's relaxation moved far from the starting structure."]}, "run_times": {"this_property": ["r²SCAN single point with electric field gradients, 2 runs (13 atoms): 26 s (216 k-points) and 36 s (504 k-points) on 16 vCPUs."]}}